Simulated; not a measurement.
{"formula": "HgGa4As4Se", "space_group": "R3m", "property": "dielectric response", "method": {"name": "r²SCAN perturbation theory for the field, and r²SCAN+rVV10 finite displacements for the vibrations, at 0 K", "program": "dft", "known_error": "In our tests against measurements, in r²SCAN, electronic permittivities of main-group and closed-shell compounds were typically 4% too high (65 crystals), and static ones under 20 were 4% off (85, mostly measured at room temperature)."}, "notes": ["In our tests on crystals that have gaps under 1.5 eV and no Pb or Bi, the electronic permittivity was up to 40% off.", "The indices and the reflectance, at normal incidence, hold well below the gap and above the vibrations, and the polarisability is by Clausius and Mossotti's relation. A single permittivity is a mean over directions, and the single index and the reflectance follow from the mean electronic permittivity. The principal indices are listed lowest first, and the birefringence is their spread.", "Tensors have x along a and y in the plane of a and b, and a Born tensor is that of the atom at its site's listed position, with a row for each direction of the field. An element's sites are numbered in the structure's order.", "The listed frequencies are harmonic, at Γ and transverse, with each degenerate set given once. Stability away from Γ wasn't calculated.", "The static permittivity is for a cell that keeps its shape, so it leaves out any part from a piezoelectric strain.", "The values leave out spin–orbit coupling.", "The remaining notes are on the crystal's structure and ground state.", "Without spin–orbit coupling, a narrow gap in r²SCAN+rVV10 of a compound of Sb, Te, Hg or Tl can be too wide as well as too narrow.", "With spin–orbit coupling a gap in r²SCAN+rVV10 is usually too narrow, so it needn't be nearer the real one than the gap without."], "caution": "Some of these results are doubtful; see the notes after them.", "values": {"static_permittivity": 15.5, "electronic_permittivity": 11.8, "ionic_permittivity": 3.71, "refractive_index": 3.43, "principal_refractive_indices": [3.41, 3.41, 3.472], "birefringence": 0.062, "reflectance_below_the_gap": 0.301, "electronic_polarisability_Å3_per_formula_unit": 44.0, "static_permittivity_tensor": [[15.9, 0, 0], [0, 15.9, 0], [0, 0, 14.7]], "electronic_permittivity_tensor": [[11.6, 0, 0], [0, 11.6, 0], [0, 0, 12.1]], "born_charges_e": [{"site": "Hg", "mean": 2.47, "tensor": [[2.48, 0, 0], [0, 2.48, 0], [0, 0, 2.45]]}, {"site": "Ga1", "mean": 2.15}, {"site": "Ga2", "mean": 2.09, "tensor": [[2.18, 0, 0], [0, 2.18, 0], [0, 0, 1.91]]}, {"site": "Ga3", "mean": 2.45, "tensor": [[2.22, 0, 0], [0, 2.22, 0], [0, 0, 2.92]]}, {"site": "Ga4", "mean": 2.18, "tensor": [[2.2, 0, 0], [0, 2.2, 0], [0, 0, 2.14]]}, {"site": "As1", "mean": -1.9, "tensor": [[-2.2, 0, 0], [0, -2.2, 0], [0, 0, -1.3]]}, {"site": "As2", "mean": -2.22, "tensor": [[-2.29, 0, 0], [0, -2.29, 0], [0, 0, -2.06]]}, {"site": "As3", "mean": -2.19, "tensor": [[-2.23, 0, 0], [0, -2.23, 0], [0, 0, -2.1]]}, {"site": "As4", "mean": -2.17, "tensor": [[-2.18, 0, 0], [0, -2.18, 0], [0, 0, -2.15]]}, {"site": "Se", "mean": -2.86, "tensor": [[-2.31, 0, 0], [0, -2.31, 0], [0, 0, -3.95]]}], "infrared_active_frequencies_cm-1": [22, 40, 51, 60, 87, 102, 132, 156, 185, 224, 249, 256, 256, 258, 260, 263, 271, 277], "permittivity_that_each_adds": [0.95, 0.0, 0.02, 0.0, 0.03, 0.03, 0.75, 0.08, 0.02, 0.05, 0.02, 0.0, 0.52, 0.02, 0.0, 1.07, 0.13, 0.0], "other_optical_frequencies_cm-1": [], "highest_polar_longitudinal_frequency_cm-1": 283}, "structure": {"cell": {"a": 4.026, "c": 50.365}, "sites": [["Hg", "3a", 0, 0, 0], ["Ga", "3a", 0, 0, 0.1949], ["Ga", "3a", 0, 0, 0.3992], ["Ga", "3a", 0, 0, 0.5925], ["Ga", "3a", 0, 0, 0.7971], ["As", "3a", 0, 0, 0.0503], ["As", "3a", 0, 0, 0.2436], ["As", "3a", 0, 0, 0.4479], ["As", "3a", 0, 0, 0.8457], ["Se", "3a", 0, 0, 0.6402]], "relaxed_in": "r²SCAN+rVV10", "starting_structure": "a calculated one, made by putting other elements into a structure from the Materials Project or the Crystallography Open Database and relaxing it with the learned potential PET-OMat"}, "ground_state": {"method": "r²SCAN+rVV10", "program": "dft", "energy_above_hull_meV_per_atom": 17, "magnetic_order": "none"}, "notes_on_the_results": {"notes": ["The least direct gap is only 0.56 eV in r²SCAN, whose gaps are usually too narrow, so the electronic permittivity and the figures that follow from it may be too large. In our tests r²SCAN's ε∞ was 7% above measurement in GaAs, but 29% in Cu₂O, whose band edge has d states.", "Of the 3.71 that the ions add to the mean permittivity, 1.07 comes from the vibration at 263 cm⁻¹ (kinetic energy 51% Ga and 49% As), 0.95 from that at 22 cm⁻¹ (59% Hg, 16% As and 16% Ga) and 0.75 from that at 132 cm⁻¹ (81% Se and 17% Hg). The polar vibrations' mean frequency, weighted by what each adds and taken over inverse squares, is 42 cm⁻¹.", "The lowest optical vibration's kinetic energy is 59% Hg, 16% As and 16% Ga, and the highest one's 53% Ga, 34% As and 13% Se."]}, "run_times": {"this_property": ["r²SCAN+rVV10 finite-difference Γ-point phonons with their ground state (10 atoms, 196 k-points): 2.0 min on 16 vCPUs (AMD EPYC).", "r²SCAN DFPT permittivity and Born charges with their ground state (10 atoms, 196 k-points, further k-points of its own for the field's response): 2.5 min on 16 vCPUs (AMD EPYC).", "Together these used 72 vCPU-minutes."]}}